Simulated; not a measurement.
{"formula": "RbCeSe2", "space_group": "R-3m", "property": "infrared spectrum", "method": {"name": "r²SCAN+rVV10, from the harmonic vibrations at Γ and the Born charges, with those charges from Berry phases, and with the electronic permittivity in HSE06", "program": "dft", "known_error": "In our tests of r²SCAN on 200 measured infrared and Raman lines of 41 crystals, half of the frequencies were within 1.6% and nine in ten within 7%, soft ones worst, but no intensity was compared with a measurement; none of those tests was on a magnet."}, "notes": ["In our tests HSE06's electronic permittivity was 5% below the measured one in MnO, and 7 to 25% below PBEsol+U's in four oxides.", "By symmetry, the optical modes are A1g + Eg, seen in Raman spectra alone; and 2A2u + 2Eu, seen in infrared spectra alone.", "Only a few kinds of bond are examined in naming a mode's motion, so it may also stretch others.", "The magnetic order has less symmetry than the atoms, and the modes are averaged over its domains, so any splitting that it causes is left out.", "The lines are at their harmonic, transverse frequencies. Stability away from Γ wasn't calculated. Intensities are areas, averaged over directions and for a mole of the formula as it's written. A relative one has the largest as 100, and is null where symmetry forbids the line. Brackets give the direction of the field that is absorbed. Only the main shares of the kinetic energy are given.", "The remaining notes are on the crystal's structure and ground state.", "r²SCAN leaves the 4f electron of trivalent Ce at the Fermi level, which can make an insulator a metal. A partly filled 4f shell has several states in r²SCAN, and a calculation can end in one that is up to 0.1 eV per atom above the lowest.", "r²SCAN+rVV10 can choose the wrong magnetic order, or give one to a crystal that really has none."], "caution": "The crystal's structure or ground state is in some doubt; see the notes after the results.", "values": {"infrared_active_lines": 4, "strongest_line_cm-1": 128, "its_intensity_km_per_mol": 629, "total_intensity_km_per_mol": 765, "highest_polar_longitudinal_frequency_cm-1": 200, "lines": [{"frequency_cm-1": 71, "symmetry": "Eu (⊥ c)", "relative_intensity": 0, "raman_active": false, "kinetic_energy": "Rb 75%, Ce 20%"}, {"frequency_cm-1": 108, "symmetry": "A2u (∥ c)", "relative_intensity": 10, "raman_active": false, "kinetic_energy": "Rb 76%, Se 19%"}, {"frequency_cm-1": 119, "symmetry": "Eg", "relative_intensity": null, "raman_active": true, "kinetic_energy": "Se 100%"}, {"frequency_cm-1": 128, "symmetry": "Eu (⊥ c)", "relative_intensity": 100, "raman_active": false, "kinetic_energy": "Se 54%, Ce 44%", "motion": "stretches Ce–Se"}, {"frequency_cm-1": 150, "symmetry": "A1g", "relative_intensity": null, "raman_active": true, "kinetic_energy": "Se 100%"}, {"frequency_cm-1": 169, "symmetry": "A2u (∥ c)", "relative_intensity": 12, "raman_active": false, "kinetic_energy": "Ce 58%, Se 40%", "motion": "stretches Ce–Se"}]}, "structure": {"cell": {"a": 4.394, "c": 23.62}, "sites": [["Rb", "3a", 0, 0, 0], ["Ce", "3b", 0, 0, 0.5], ["Se", "6c", 0, 0, 0.2343]], "relaxed_in": "r²SCAN+rVV10", "starting_structure": "a measured one from the Crystallography Open Database"}, "ground_state": {"method": "r²SCAN+rVV10", "program": "dft", "energy_above_hull_meV_per_atom": 0, "magnetic_order": "antiferromagnetic", "kind_of_order_is_decided_in_this_method": false}, "notes_on_the_results": {"notes": ["The Born charges, as means over directions and each element's atoms, are 1.25 for Rb, 3.47 for Ce and −2.36 for Se. A line's dipole needn't follow from the mean Born charges, since their principal values run from 1.01 to 1.74 for Rb, from 1.81 to 4.30 for Ce and from −2.66 to −1.78 for Se.", "The remaining notes are on the crystal's structure and ground state.", "The magnetic order is undecided, since the lowest states are too close to rank with confidence.", "Beside the open 4f shell of trivalent Ce, the gap in r²SCAN+rVV10 usually opens at the 4f levels, and one of this size was typically a third of HSE06's in our tests."]}, "run_times": {"this_property": ["r²SCAN+rVV10 finite-difference Γ-point phonons with their ground state (8 atoms, 96 k-points, spin-polarised): 11 min on 16 vCPUs (AMD EPYC).", "r²SCAN+rVV10 single point with Berry-phase polarisation, 9 runs (8 atoms, 405 k-points, spin-polarised): 1.9 to 6.4 min each on 16 vCPUs (AMD EPYC), summing to 37 min.", "HSE06 single point (8 atoms, 36 k-points, spin-polarised): 6.4 min on 16 vCPUs (AMD EPYC).", "HSE06 DFPT permittivity and Born charges with their ground state (8 atoms, 36 k-points, 192-point k-mesh for the field's response in a reduced basis, 240-point k-mesh for the sum of the electric susceptibility, 12-point k-mesh for the exact exchange in that response, spin-polarised): 70 min on 32 vCPUs (AMD EPYC).", "Together these used 52 vCPU-hours."]}}